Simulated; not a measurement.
{"formula": "Mg14ZnCrO16", "space_group": "Pmmm", "property": "relaxed structure and formation energy", "method": {"name": "r²SCAN+U (U = 1 eV on Cr)", "program": "dft", "known_error": "On oxides and halides with a U in our tests, it missed measured formation enthalpies by 0.03 eV per atom and volumes by 1% on average. Its competing phases and elements may have used any of our builds. Put on one zero, their energies agreed within 0.13 meV per atom in nine of ten, but about one magnetic run in fifty ended in another state."}, "notes": ["A learned potential took the relaxation's first steps, and DFT finished it. No distortion of lower symmetry was looked for, except any that an order of spins or orbitals brings, so the crystal may be unstable against one.", "The hull is built from a list of measured and predicted phases of these elements, in the same method. Most of those were relaxed by a learned potential and then loosely by DFT, which in a few left the potential's cell as it was.", "The energies of the metals with a U, and of O₂, F₂ and Cl₂, each have a shift that is fitted to measured formation enthalpies.", "A label such as Mg1 counts that element's sites, in the structure's order.", "The formation energy is relative to hcp Mg, hcp Zn, Cr's fitted energy and O₂'s fitted energy.", "In our tests on oxides, the gap in r²SCAN with a U missed measured ones by 0.5 eV on average, and was about as often too wide as too narrow.", "r²SCAN+U can choose the wrong magnetic order, or give one to a crystal that really has none.", "With a U, an order of the d orbitals can distort a crystal far more than it really does."], "caution": "Some of these results are doubtful; see the notes after them.", "values": {"formation_energy_eV_per_atom": -2.859, "energy_above_hull_meV_per_atom": 54, "band_gap_eV": 0.85, "density_g_per_cm3": 3.93, "volume_Å3_per_atom": 9.42, "magnetic_order": "ferromagnetic", "kind_of_order_is_decided_in_this_method": false, "net_moment_μB_per_formula_unit": 4.0, "dimensions_of_bonding": 3, "is_polar": false, "nearest_neighbours_Å": {"Mg–O": 2.01, "Cr–O": 2.08, "Zn–O": 2.09}, "neighbours": {"Mg1, Mg3, Mg4, Mg5, Mg6 and Mg7": "6 O at 2.09 to 2.17 Å [MgO₆ octahedron]", "Mg2": "6 O (2 at 2.01, 2 at 2.10 and 2 at 2.11 Å) [MgO₆ octahedron]", "Zn": "6 O (2 at 2.09, 2 at 2.11 and 2 at 2.18 Å) [ZnO₆ octahedron]", "Cr": "6 O (2 at 2.08, 2 at 2.11 and 2 at 2.26 Å) [CrO₆ octahedron]", "O1, O4 and O9": "6 Mg at 2.09 to 2.14 Å", "O2": "4 Mg (2 at 2.09 and 2 at 2.14 Å) and 2 Zn at 2.11 Å", "O3": "4 Mg (2 at 2.10 and 2 at 2.17 Å) and 2 Cr at 2.11 Å", "O5": "1 Cr at 2.08 Å and 5 Mg (3 at 2.11 and 2 at 2.16 Å)", "O6 and O7": "1 Zn at 2.09 to 2.18 Å and 5 Mg at 2.09 to 2.12 Å", "O8": "5 Mg (1 at 2.01, 2 at 2.09 and 2 at 2.11 Å) and 1 Cr at 2.26 Å"}, "shortest_distances_of_other_pairs_Å": {"Mg–Mg": 2.97, "Mg–Zn": 2.97, "Mg–Cr": 2.97}, "lowest_mixture_of_other_formulas": [{"formula": "MgO", "space_group": "Fm-3m", "share_of_atoms": 0.875, "formation_energy_eV_per_atom": -3.047, "structure_is_from": "the Materials Project"}, {"formula": "ZnCr2O4", "space_group": "Fd-3m", "share_of_atoms": 0.109, "formation_energy_eV_per_atom": -2.261, "structure_is_from": "the Materials Project"}, {"formula": "Zn", "share_of_atoms": 0.016}], "energy_above_that_mixture_meV_per_atom": 54}, "structure": {"cell": {"a": 4.213, "b": 8.375, "c": 8.544}, "sites": [["Mg", "1a", 0, 0, 0], ["Mg", "1g", 0, 0.5, 0.5], ["Mg", "2o", 0.5, 0.2498, 0], ["Mg", "2p", 0.5, 0.2496, 0.5], ["Mg", "2s", 0.5, 0, 0.2499], ["Mg", "2t", 0.5, 0.5, 0.2538], ["Mg", "4u", 0, 0.2507, 0.2522], ["Zn", "1c", 0, 0, 0.5], ["Cr", "1e", 0, 0.5, 0], ["O", "1b", 0.5, 0, 0], ["O", "1d", 0.5, 0, 0.5], ["O", "1f", 0.5, 0.5, 0], ["O", "1h", 0.5, 0.5, 0.5], ["O", "2m", 0, 0.2517, 0], ["O", "2n", 0, 0.249, 0.5], ["O", "2q", 0, 0, 0.2444], ["O", "2r", 0, 0.5, 0.2642], ["O", "4v", 0.5, 0.2498, 0.2497]], "relaxed_in": "r²SCAN+U (U = 1 eV on Cr)", "before_relaxation": {"source": "a calculated one from the Materials Project", "space_group": "P4/mmm", "cell": {"a": 8.553, "c": 4.271}, "sites": [["Mg", "2e", 0, 0.5, 0.5], ["Mg", "4k", 0.2494, 0.2494, 0.5], ["Mg", "4l", 0.2501, 0, 0], ["Mg", "4n", 0.2484, 0.5, 0], ["Zn", "1b", 0, 0, 0.5], ["Cr", "1d", 0.5, 0.5, 0.5], ["O", "1a", 0, 0, 0], ["O", "1c", 0.5, 0.5, 0], ["O", "2f", 0, 0.5, 0], ["O", "4j", 0.25, 0.25, 0], ["O", "4m", 0.253, 0, 0.5], ["O", "4o", 0.2438, 0.5, 0.5]]}}, "notes_on_the_results": {"notes": ["Another state ties with parallel spins, which are shown by convention.", "The crystal's relaxation began in space group P4/mmm with 32 atoms in the primitive cell, and didn't keep that symmetry.", "Through its 6 O, each Mg shares edges with 10 to 12 Mg, 0 to 2 Zn and 0 to 2 Cr, and corners with 2 to 6 Mg (Mg–O–Mg 174 to 180°), 0 to 2 Zn and 0 to 2 Cr. Through its 6 O, Zn shares edges with 12 Mg, and corners with 4 Mg and 2 Zn (Zn–O–Zn 180°). Through its 6 O, Cr shares edges with 12 Mg, and corners with 4 Mg and 2 Cr (Cr–O–Cr 180°).", "No other structure of this formula was found to lie lower.", "The magnetic order is undecided, since the lowest states are too close to rank with confidence.", "Occupations of the d shells' natural orbitals, out of 1 for each spin, with U = 1 eV on Cr: Cr, majority 1.00 × 3, 0.97, 0.25 and minority 0.16, 0.11, 0.07, 0.06, 0.05.", "The electrons with a U may settle in several states, and this is the lowest that a search found in this cell. The orbitals with a U have less symmetry than the starting structure, and the atoms were free to follow.", "Whether the band gap is direct is left open, since the calculated cell is nearly 16 copies of a smaller one, whose bands it folds together."]}, "run_times": {"relaxation_and_ground_state": ["The learned potential PET-OMat, first guess at the structure, which DFT may not use (32 atoms): 10 s on 4 vCPUs (Intel Xeon).", "r²SCAN+U single point, 6 runs (32 atoms, spin-polarised): from 29 s (24 k-points, light settings) to 71 s (32 k-points) on 4 vCPUs (Intel Xeon), summing to 4.6 min.", "r²SCAN+U single point, 17 runs (spin-polarised): from 7 s (32 atoms, 54 k-points, light settings) to 51 s (128 atoms, 12 k-points, light settings) on 16 vCPUs, summing to 4.8 min.", "r²SCAN+U search for the lowest filling of the orbitals, 3 runs (32 atoms, 8 k-points, spin-polarised, light settings): 35 s to 5.6 min each on 4 vCPUs (Intel Xeon), summing to 6.8 min.", "r²SCAN+U relaxation, 4 runs (32 atoms, spin-polarised): from 22 s (72 k-points, 8 steps) to 68 s (72 k-points, 6 steps) on 16 vCPUs, summing to 2.3 min.", "r²SCAN+U single point with band energies, 3 runs (32 atoms, 144 k-points, spin-polarised): from 14 s (bands at 18 k-points) to 38 s (bands at 111 k-points) on 16 vCPUs (AMD EPYC), summing to 67 s.", "Together these used 3.0 vCPU-hours."]}}